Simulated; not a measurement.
{"formula": "Mo7Mn", "space_group": "R-3m", "property": "magnetic ground state among collinear orders", "method": {"name": "r²SCAN", "program": "dft", "known_error": "On metals of V to Ni other than oxides and halides in our tests, it told rightly whether a magnet has a net moment or is an antiferromagnet in 82 of 96, made strong magnets' net moments 14% too large on average, and gave moments to 13 of 22 that have no magnetic order. Its competing phases and elements may have used any of our builds. Put on one zero, their energies agreed within 0.13 meV per atom in nine of ten, but about one magnetic run in fifty ended in another state."}, "notes": ["The moments are spins alone, and a site's is that within a sphere whose radius is about 0.4 of its atom's shortest bond.", "A label such as Mo1 counts that element's sites, in the structure's order.", "Plain r²SCAN's moments in the antiferromagnetic metals that we tested were about right where the measured ones are large, but 1 to 2 μB too high where those are about 2 μB or less. Plain r²SCAN also gives moments, small or large, to many metals that have no magnetic order."], "caution": "Some of these results are doubtful; see the notes after them.", "structure": {"cell": {"a": 8.886, "c": 10.828}, "sites": [["Mo", "6c", 0, 0, 0.1234], ["Mo", "18h", 0.1682, 0.8318, 0.4582], ["Mo", "18h", 0.1666, 0.8334, 0.7084], ["Mn", "6c", 0, 0, 0.3768]], "relaxed_in": "r²SCAN", "starting_structure": "a calculated one from the Alexandria database"}, "values": {"magnetic_order": "antiferromagnetic", "kind_of_order_is_decided_in_this_method": true, "net_moment_μB_per_formula_unit": 0.0, "site_moments_μB": {"Mo1": [0.3, -0.3], "Mo2": [0.25, -0.25], "Mo3": [0.22, -0.22], "Mn": [3.37, -3.37]}, "list_of_orders": [{"order": "the ground state's order (spins opposed in all of the Mn–Mn pairs at 2.72 Å and all at 5.19 Å)", "energy_meV_per_magnetic_atom": -50}, {"order": "spins opposed in none of the Mn–Mn pairs at 2.72 Å and all at 5.19 Å", "energy_meV_per_magnetic_atom": -47}, {"order": "spins opposed in none of the Mn–Mn pairs at 2.72 Å and 1/3 at 5.19 Å", "energy_meV_per_magnetic_atom": -42}, {"order": "spins opposed in none of the Mn–Mn pairs at 2.72 Å and 2/3 at 5.19 Å", "energy_meV_per_magnetic_atom": -24}, {"order": "parallel spins", "energy_meV_per_magnetic_atom": 0}]}, "ground_state": {"method": "r²SCAN", "program": "dft", "energy_above_hull_meV_per_atom": 52}, "notes_on_the_results": {"notes": ["By their coarse meshes of k-points, the list's energies can be several meV off.", "Spins are opposed in all of the Mn–Mn pairs at 2.67 Å. The spins form alternating (012) layers, 2.2 Å apart.", "This is the lowest state found from eight collinear starts. The list's distances and energies, per Mn, are from rougher runs with fewer k-points, on the structure relaxed from parallel spins. With the two compared states relaxed and with the full k-points, this state lies 64 meV per Mn below parallel spins. The list leaves out further states, from −2.5 up."]}}